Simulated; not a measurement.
{"series": "Si vacancy at the dislocations of 3C-SiC", "what_changes": "the dislocation", "about": "These values are gathered from the members' own records, and the series may have further members that aren't given here. A pair of members is compared in the methods that have both. The methods disagree on it if two put it in opposite orders, each by more than any stated margin, and it's otherwise too close to tell if one is within that margin. Signs are counted likewise. A percentage is null where the mean size is within the margin. Agreement between methods doesn't show that they're right.", "quantities": [{"quantity": "the binding energy at the best place found, with the Fermi level at mid-gap unless a note says otherwise, in eV (positive for attraction)", "methods_and_checks": ["Plane-wave PAW DFT, on periodic arrays of dislocations 1 to 4 nm apart. r²SCAN relaxed the structures, and the other methods are single points. This kind of calculation missed its small check against measurements. In Si, r²SCAN binds neutral O 44% and neutral B 90% more strongly than measured, and neutral Au 53% more weakly, though measurements average over sites. A weaker check of sites, mostly against images of nitride alloys, passed with 9 of 10: in eight cases in GaN, AlN and diamond (four from one experiment) r²SCAN puts the solute on the observed side of the core, as its size alone would, and in GaN it picks the dislocation that gathers more Al, but not the one that gathers more Mg. Binding energies in other hosts, and the charge levels, are unchecked."], "members": [{"member": "90° Shockley partial (C core; double period)", "note": "Its charge is +1 at the core and +2 in the perfect crystal.", "r²SCAN": 2.75, "HSE06": 2.48, "dielectric-dependent r²SCAN hybrid": 2.76}, {"member": "90° Shockley partial (Si core; double period)", "note": "Its charge is +2 at the core and +2 in the perfect crystal.", "r²SCAN": 3.17, "HSE06": 3.02, "dielectric-dependent r²SCAN hybrid": 3.22}, {"member": "30° Shockley partial (C core)", "note": "Its charge is +1 at the core and +2 in the perfect crystal.", "r²SCAN": 2.24, "HSE06": 1.91, "dielectric-dependent r²SCAN hybrid": 2.25}, {"member": "30° Shockley partial (Si core)", "note": "Its charge is +2 at the core and +2 in the perfect crystal.", "r²SCAN": 1.96, "HSE06": 1.91, "dielectric-dependent r²SCAN hybrid": 2.05}, {"member": "Lomer edge dislocation (C core)", "note": "Its charge is +1 at the core and +2 in the perfect crystal. Its record lists doubts.", "r²SCAN": 2.89, "HSE06": 2.6, "dielectric-dependent r²SCAN hybrid": 2.92}, {"member": "Lomer edge dislocation (Si core)", "note": "Its charge is +1 at the core and +2 in the perfect crystal. Its record lists doubts.", "r²SCAN": 3.19, "HSE06": 2.98, "dielectric-dependent r²SCAN hybrid": 3.22}, {"member": "perfect screw dislocation (glide set)", "note": "Its charge is +1 at the core and +2 in the perfect crystal. Its record lists doubts.", "r²SCAN": 2.85, "HSE06": 2.47, "dielectric-dependent r²SCAN hybrid": 2.94}], "agreement": {"margin": 0.03, "all methods": {"on_each_member's_sign": {"agree": 7, "disagree": 0}, "on_each_pair's_order": {"agree": 17, "disagree": 0, "too_close_to_tell": 4}}, "HSE06 against r²SCAN": {"on_each_member's_sign": {"agree": 7, "disagree": 0}, "on_each_pair's_order": {"agree": 18, "disagree": 0, "too_close_to_tell": 3}, "mean_difference": -0.24, "mean_absolute_difference_as_percent_of_the_mean_size": 8.8, "mean_absolute_difference_in_changes_between_members_as_percent_of_their_mean_size": 25.1}, "dielectric-dependent r²SCAN hybrid against r²SCAN": {"on_each_member's_sign": {"agree": 7, "disagree": 0}, "on_each_pair's_order": {"agree": 19, "disagree": 0, "too_close_to_tell": 2}, "mean_difference": 0.0443, "mean_absolute_difference_as_percent_of_the_mean_size": 1.6, "mean_absolute_difference_in_changes_between_members_as_percent_of_their_mean_size": 7.4}}}]}